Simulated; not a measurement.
{"formula": "Ge2SiS6", "space_group": "Ibam", "property": "refractive index and optical absorption", "method": {"name": "r²SCAN by independent particles, moved to HSE06's gap, without excitons, local fields, phonons or spin–orbit coupling", "program": "dft", "known_error": "In our tests on 54 crystals with direct gaps over 1.2 eV, it missed the refractive index measured below the gap by 3% on average, while Abbe numbers were about a quarter too high, and absorption near the edge was often only half the measured."}, "notes": ["The onsets share the error of HSE06's gap. In our tests on 150 semiconductors to which it gave 1 to 4 eV, HSE06 missed the measured gap by 0.3 eV on average, and was up to about 1 eV too narrow in ionic ones.", "Coordinates of k are in the reciprocal axes of the conventional cell.", "The remaining notes are on the crystal's structure and ground state.", "The gap in r²SCAN is typically 20 to 30% too narrow, by our tests."], "values": {"refractive_index_at_long_wavelengths": 2.31, "electronic_permittivity": 5.34, "refractive_index_at_589_nm": 2.43, "refractive_index_at_589_nm_by_polarisation": {"along a": 2.44, "along b": 2.41, "along c": 2.44}, "birefringence_at_long_wavelengths": 0.044, "birefringence_at_589_nm": 0.034, "abbe_number": 14, "onset_of_direct_absorption_at_1_per_μm_eV": 3.12, "onset_above_band_gap_eV": 0.4, "onset_of_direct_absorption_at_10_per_μm_eV": 3.72, "direct_absorption_at_589_nm_per_μm": 0, "efficiency_of_an_ideal_solar_cell_0.5_μm_thick_by_direct_absorption_percent": 2.9}, "structure": {"cell": {"a": 5.983, "b": 12.7, "c": 11.409}, "sites": [["Ge", "8j", 0.0898, 0.1688, 0], ["Si", "4a", 0, 0, 0.25], ["S", "8j", 0.2175, 0.3344, 0], ["S", "16k", 0.2416, 0.0902, 0.1565]], "relaxed_in": "r²SCAN", "starting_structure": "a calculated one from the Alexandria database"}, "ground_state": {"method": "r²SCAN", "program": "dft", "energy_above_hull_meV_per_atom": 52, "magnetic_order": "none"}, "notes_on_the_results": {"notes": ["Every transition is moved up by 0.73 eV, which makes the least direct gap 2.97 eV, as in HSE06. The band gap in HSE06 is 2.73 eV, and without phonons nothing is absorbed between the two.", "The transition across r²SCAN's least direct gap, at the zone-boundary point k = (0, 1, 0), is forbidden or nearly so: its Kane energy 2|p|²/m is under 0.01 eV. The first transition at that point whose mean Kane energy is 1 eV or more lies 0.76 eV higher.", "Some polarisation reaches 1 per μm at 3.07 eV, and at 3.47 eV all of them do, a spread of 0.40 eV. By axis, it is first reached at 3.47 eV along a, 3.38 eV along b and 3.07 eV along c.", "Up to 10 eV, the mean ε₂, smoothed, has peaks of 3.9 at 4.1 eV and 8.5 at 6.6 eV.", "Sunlight (AM1.5G) offers 3.8 mA/cm² above the band gap of 2.73 eV, of which a film 500 nm thick on a mirror, with no reflection at its front, absorbs 1.3. With only the radiative loss of a perfect absorber with that gap, a film's efficiency would be 2.9%.", "The remaining notes are on the crystal's structure and ground state.", "The crystal's relaxation began in space group C2/c with 18 atoms in the primitive cell, and ended within 0.03 Å of the higher symmetry of space group Ibam."]}, "run_times": {"this_property": ["HSE06 single point with band energies (18 atoms, 24 k-points, bands at 1 k-point): 91 s on 16 vCPUs (AMD EPYC).", "r²SCAN single point with independent-particle optics, 2 runs (18 atoms, 45 k-points): 21 s (1 k-point for the optics, 31 empty bands) and 7.3 min (80 empty bands) on 4 vCPUs (Intel Xeon).", "Together these used 55 vCPU-minutes."]}}